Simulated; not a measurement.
{"formula": "NbW5Mo4", "space_group": "P4/mmm", "property": "plasma frequency and Fermi velocity", "method": {"name": "r²SCAN", "program": "The DFT code and BoltzTraP2 26.3.1", "known_error": "In our tests on 28 metals, its plasma frequencies missed the measured ones by 13% in the median and were mostly too high, most of all in the magnets Fe and FeSn, at 1.7 and 2.6 times the measured."}, "notes": ["BoltzTraP2 interpolated the bands from 5766 irreducible k-points. The sums over the Fermi surface are at 300 K, without spin–orbit coupling. The plasma frequency is Drude's, unscreened. All electrons are taken to have one mean free path λ, which isn't calculated. Correlations that make electrons heavier are left out."], "structure": {"cell": {"a": 3.171, "c": 15.888}, "sites": [["Nb", "1a", 0, 0, 0], ["W", "1d", 0.5, 0.5, 0.5], ["W", "2h", 0.5, 0.5, 0.104], ["W", "2h", 0.5, 0.5, 0.302], ["Mo", "2g", 0, 0, 0.2021], ["Mo", "2g", 0, 0, 0.4007]], "relaxed_in": "r²SCAN", "starting_structure": "a calculated one from the Alexandria database"}, "values": {"plasma_frequency_eV": 6.5, "rms_fermi_velocity_1e5_m_per_s": 7.46, "resistivity_times_mean_free_path_1e-16_ohm_m2": 9.5, "lowest_plasma_frequency_eV": 6.06, "highest_plasma_frequency_eV": 6.72, "resistivity_times_mean_free_path_along_best_axis_1e-16_ohm_m2": 8.96, "resistivity_times_mean_free_path_along_worst_axis_1e-16_ohm_m2": 10.8}, "ground_state": {"method": "r²SCAN", "program": "dft", "energy_above_hull_meV_per_atom": 25, "magnetic_order": "none"}, "notes_on_the_results": {"notes": ["The plasma frequency is 6.72 eV in the ab plane and 6.06 along c, with a root mean square of 6.50. On their own k-mesh, these sums have 0.46 states per eV and atom at the Fermi level.", "The resistivity times λ is 8.96 × 10⁻¹⁶ Ω m² in the ab plane and 10.8 along c, with a harmonic mean of 9.50."]}, "run_times": {"this_property": ["r²SCAN single point with band energies (10 atoms, 288 k-points, bands at 63 k-points): 17 s on 4 vCPUs (AMD EPYC).", "r²SCAN single point with band energies, 15 runs (10 atoms, 288 k-points): from 11 s (bands at 144 k-points) to 28 s (bands at 1,153 k-points) on 16 vCPUs (AMD EPYC), summing to 5.2 min.", "BoltzTraP2, band interpolation and Boltzmann transport, 5 runs (10 atoms): from 10 s (10 bands, 63 irreducible k-points) to 55 s (11 bands, 2,079 irreducible k-points) on 4 vCPUs (AMD EPYC), summing to 2.0 min.", "BoltzTraP2, band interpolation and Boltzmann transport (10 atoms, 11 bands, 5,766 irreducible k-points): 3.0 min on 32 vCPUs (AMD EPYC).", "Together these used 3.2 vCPU-hours."]}}